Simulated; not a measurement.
{"formula": "Y2CuAuO4", "space_group": "P-6m2", "property": "piezoelectric response", "method": {"name": "r²SCAN, from the Berry phases and stresses of strained cells, the Born charges and the vibrations at Γ, at 0 K", "program": "dft", "known_error": "In our tests of r²SCAN on three crystals like wurtzite, d₃₃ was 2 to 20% from the measured one, and a soft crystal's coefficients, or those whose electrons' and atoms' parts largely cancel, can be much further off."}, "notes": ["The coefficients are the independent ones of one domain, in Voigt's notation, with x along a and y in the plane of a and b. e is for a held strain, and d for a free crystal. Both change sign in the inverted crystal.", "The values leave out spin–orbit coupling.", "The remaining notes are on the crystal's structure and ground state.", "r²SCAN binds monovalent Cu in oxides too weakly against divalent Cu and the metal, by about 0.1 eV for each Cu atom in our test against measurement. So it makes Cu₂O unstable against CuO and Cu, though the real one is stable.", "r²SCAN puts Cu's and Ag's filled d levels too high, so such a compound's gap is typically 0.8 to 1.5 eV too narrow, and can close."], "caution": "Some of these results are doubtful; see the notes after them.", "values": {"largest_longitudinal_e_C_per_m2": 0.06, "largest_longitudinal_d_pC_per_N": 0.5, "largest_shear_d_pC_per_N": 0.9, "size_of_hydrostatic_d_pC_per_N": 0.0, "largest_longitudinal_g_mV_m_per_N": 4.6, "largest_thickness_coupling_k2_percent": 0.0, "largest_shear_thickness_coupling_k2_percent": 0.1, "largest_clamped_film_e31f_C_per_m2": 0.08, "largest_harvesting_figure_GPa": 0.06, "e_C_per_m2": {"e22": -0.06}, "d_pC_per_N": {"d22": -0.5}, "elastic_constants_GPa": {"C11": 186, "C12": 68.2, "C13": 95.7, "C33": 288, "C44": 9.8}}, "structure": {"cell": {"a": 3.545, "c": 11.691}, "sites": [["Y", "2g", 0, 0, 0.2421], ["Cu", "1c", "1/3", "2/3", 0], ["Au", "1f", "2/3", "1/3", 0.5], ["O", "2h", "1/3", "2/3", 0.1546], ["O", "2i", "2/3", "1/3", 0.3272]], "relaxed_in": "r²SCAN", "starting_structure": "a calculated one from the Open Quantum Materials Database"}, "ground_state": {"method": "r²SCAN", "program": "dft", "energy_above_hull_meV_per_atom": 95, "magnetic_order": "none"}, "notes_on_the_results": {"notes": ["The longitudinal e is largest in size along the lattice's [1 −1 0], at −0.06 C/m². Of that, 0.00 comes from the electrons with the atoms held, and −0.06 from the atoms' shifts, to which the vibration at 398 cm⁻¹ (99% O, by kinetic energy) gives −0.05.", "A plate's most nearly longitudinal thickness vibration has a coupling k² of under 0.1%, however the plate is cut. A shear thickness vibration's k² is up to 0.1%, with the normal along a. Its motion is along (x, y, z) = (0.00, 1.00, 0.00), with an e of 0.06 C/m² in size and a stiffness at zero field of 58.7 GPa. The static permittivity along that normal is 11.6.", "In a film that its substrate holds in the plane, the transverse coefficient e₃₁,f, which is the charge on its faces for a stretch in the plane, is up to 0.08 C/m² in size, with the film's normal along the lattice's [1 −1 0]. With that normal, e₃₁,f is +0.08 C/m² for a stretch along (x, y, z) = (0.50, 0.87, 0.00), against +0.03 for one across that. Of the +0.08, 0.00 comes from the electrons with the atoms held, and +0.08 from the atoms' shifts, to which the vibration at 398 cm⁻¹ (99% O, by kinetic energy) gives +0.07. The harvesting figure e₃₁,f²/ε is up to 0.06 GPa, with the normal along the lattice's [1 −1 0], where the film's relative permittivity is 11.6.", "In size, the largest longitudinal d is 0.5 pC/N, along the lattice's [1 −1 0]. The largest voltage coefficient g of a plate with electrodes on its faces, which is d over the free crystal's permittivity, both along its normal, is 4.6 mV m/N, along the lattice's [1 −1 0]. The largest shear coefficient of any cut is 0.9 pC/N in size, with the field along a, and the shear in a plane that contains the field. The crystal isn't polar, so an equal pressure on all sides gives no polarisation.", "No total e here reaches 0.1 C/m², and two programs' values can differ by 0.02 C/m², so e and the figures that follow from it are rough."]}, "run_times": {"this_property": ["r²SCAN DFPT Γ-point phonons, permittivity and Born charges with their ground state (8 atoms, 192 k-points, further k-points of its own for the field's response): 48 s on 16 vCPUs (Intel Xeon).", "r²SCAN single point with Berry-phase polarisation, 5 runs (8 atoms, 147 k-points): 7 to 31 s each on 4 vCPUs, summing to 93 s.", "Together these used 19 vCPU-minutes."]}}